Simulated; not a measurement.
{"formula": "Sr2Ir3", "space_group": "Cmce", "property": "optical response and colour of a metal", "method": {"name": "r²SCAN", "program": "dft", "known_error": "In our tests on 21 metals, its reflectance near 633 nm missed the measured one by 4 percentage points in the median, but by 19 to 28 in copper, TiN and AuAl₂, and in an earlier test by 38 in VN."}, "notes": ["The spectrum is that of independent particles, without local fields or spin–orbit coupling. The free electrons' damping isn't calculated, but taken as 0.1 eV. The transitions between bands are smeared by 0.1 eV, and their lifetimes, which would smooth peaks and dips, are left out.", "A reflectance is a flat surface's at normal incidence, and the colour is that of its mirror reflection in daylight. They and ε are means over polarisations. The film is free-standing and has that mean ε, and the sunlight is AM1.5G. The sphere is far smaller than the wavelength, and a value for a range is a mean over photon energy.", "The lowest plasmon is taken as the first energy at which ε₁ rises through zero with an ε₂ under 2, or under 5 if that zero is sharp. The strongest peak of energy loss can lie far higher. Over 8 eV ε₁ often grazes zero, so the plasmon can be many eV wide, and another zero could have counted. Its energy hasn't been tested against measurement."], "structure": {"cell": {"a": 5.172, "b": 10.775, "c": 8.166}, "sites": [["Sr", "8f", 0, 0.156, 0.4047], ["Ir", "4a", 0, 0, 0], ["Ir", "8e", 0.25, 0.4141, 0.25]], "relaxed_in": "r²SCAN", "starting_structure": "a calculated one from the Alexandria database"}, "values": {"unscreened_plasma_energy_of_free_electrons_eV": 3.83, "least_unscreened_plasma_energy_over_polarisations_eV": 0.71, "polarisation_of_plasmon_and_onset": "along a", "lowest_plasmon_eV": 9.49, "interband_onset_eV": null, "reflectance_percent": {"450 nm": 52, "550 nm": 52, "633 nm": 53, "650 nm": 53}, "permittivity_at_633_nm": {"ε1": -0.44, "ε2": 19}, "interband_ε2": {"0.5 eV": 50, "0.75 eV": 36, "1 eV": 18, "1.25 eV": 18, "1.5 eV": 23, "2 eV": 18, "3 eV": 13, "5 eV": 6.0}, "plasmonic_quality_−ε1/ε2_at_633_nm": 0.02, "colour_CIELAB": {"L*": 77, "a*": 1, "b*": 1, "C*": 1}, "sunlight_absorbed_by_an_opaque_piece_percent": 46, "daylight_through_a_10_nm_film_percent": 28, "width_of_hyperbolic_range_eV": 0.38, "absorption_of_a_small_sphere_in_water_um2_per_um3": {"400 to 700 nm": 12, "700 to 1350 nm": 4.3}, "mean_interband_ε2_from_800_to_2500_nm": 26}, "ground_state": {"method": "r²SCAN", "program": "dft", "energy_above_hull_meV_per_atom": 41, "magnetic_order": "none"}, "notes_on_the_results": {"notes": ["The free electrons' plasma energy is 3.83 eV (5.2 along a, 0.7 along b and 4.1 along c). The plasmon is given for light polarised along a, where the crystal conducts best. That polarisation's ε₁ first rises through zero at 1.24 eV, but with an ε₂ of 33 that is too damped to count as a plasmon. The lowest zero that is sharp, or has little loss, is the plasmon at 9.49 eV.", "Up to 8 eV, the mean ε₂ of the transitions between bands has a local peak of 23 at 1.5 eV. For light polarised along a, the ε₂ of the transitions between bands is already over 1 at 0.3 eV, the lowest energy that is looked at, so no onset is given. A clear window, in which it stays under 1 just above the plasmon, is looked for only where the plasmon lies under 5 eV.", "At 633 nm, by axis, ε is −15 + 30i along a, 13 + 7.7i along b and 0.61 + 19i along c. Depending on the polarisation, it reflects 70% along a, 36% along b and 52% along c, a contrast of 33 points by the unrounded values.", "The absorption of a small sphere of it in water has no strong, clear peak between 0.5 and 5 eV, but rises to 96 μm² per μm³ by 5 eV. The sphere's plasmon needs ε₁ near −3.5 and a small ε₂.", "From 0.54 eV to 0.92 eV the crystal is hyperbolic: ε₁ is negative for one polarisation and positive for another, and in both larger in size than ε₂. The loss matters least at 0.80 eV, where ε is −36 + 70i along a, 13 + 4.8i along b and −33 + 27i along c. Its lower end is set by the negative ε₁, and just beyond it ε is −81 + 81i along c. Its upper end is set by the negative ε₁, and just beyond it ε is −18 + 18i along c."]}, "run_times": {"this_property": ["r²SCAN single point with independent-particle optics (10 atoms, 288 k-points, 144-point k-mesh for the optics, 189 bands, k·p interpolation between the k-points): 4.1 min on 4 vCPUs (AMD EPYC)."]}}